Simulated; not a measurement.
{"series": "addition to dangling bonds, as the site changes (reaction: SiCl₂(g) → SiCl₂*; crystal: 4H-SiC; face: (000-1) with bilayer steps; cover of the other sites: H)", "what_changes": "the site", "about": "These values are gathered from the members' own records, and the series may have further members that aren't given here. A pair of members is compared in the methods that have both. The methods disagree on it if two put it in opposite orders, each by more than any stated margin, and it's otherwise too close to tell if one is within that margin. Signs are counted likewise. A percentage is null where the mean size is within the margin. Agreement between methods doesn't show that they're right.", "quantities": [{"quantity": "the largest rise on the whole way from the reactants to the products, any desorption included, in eV", "methods_and_checks": [{"for": ["at an atom of a step's edge and a top atom bonded to it (bare Si and bare C)"], "about": "Plane-wave PAW DFT on slabs in the DFT code, with no zero-point terms. A learned potential proposed the structures, r²SCAN+rVV10 converged them, and any other method is a single point on those. This sort of step missed our check against measurements. Against the measured activation energy of acetylene's sticking on Si(001), with zero-point terms added and the lowest of our mechanisms, r²SCAN+rVV10 was 0.50 eV too low (311% of its size). On the same structures the error was 0.48 eV (302%) in HSE06-D3(BJ), 0.41 eV (255%) in rev-vdW-DF2, 0.01 eV (6%) in RPBE. An apparent activation energy of sticking is only a rough measure of the saddle's energy from the gas. RPBE has no dispersion term, so can put a state that dispersion binds, as it does a large adsorbed molecule, far too high. The methods' agreement is therefore also counted without it. A value “on a cluster” is a hybrid's on the slab, corrected to the named method on a cluster that is cut from it, and so isn't independent of that hybrid's."}, {"for": ["at an atom of a step's edge and the lower terrace's nearest (bare Si and bare C)", "at two neighbouring atoms of a step's edge (bare Si and bare Si)"], "about": "Plane-wave PAW DFT on slabs in the DFT code, with no zero-point terms. A learned potential proposed the structures, r²SCAN+rVV10 converged them, and any other method is a single point on those. This sort of step missed our check against measurements. Against the measured activation energy of acetylene's sticking on Si(001), with zero-point terms added and the lowest of our mechanisms, r²SCAN+rVV10 was 0.50 eV too low (311% of its size). On the same structures the error was 0.48 eV (302%) in HSE06-D3(BJ), 0.41 eV (255%) in rev-vdW-DF2, 0.01 eV (6%) in RPBE. An apparent activation energy of sticking is only a rough measure of the saddle's energy from the gas. RPBE has no dispersion term, so can put a state that dispersion binds, as it does a large adsorbed molecule, far too high. The methods' agreement is therefore also counted without it."}], "members": [{"member": "at an atom of a step's edge and a top atom bonded to it (bare Si and bare C)", "note": "A path with no barrier was found. The rise from the adsorbed complex is unknown."}, {"member": "at an atom of a step's edge and the lower terrace's nearest (bare Si and bare C)", "note": "Its own record lists a doubt. Its barrier counts from a state that already has one of the new bonds, so its saddle is only the later part's.", "r²SCAN+rVV10": 0.1, "HSE06-D3(BJ)": 0.09, "rev-vdW-DF2": -0.03, "RPBE": 0.06}, {"member": "at two neighbouring atoms of a step's edge (bare Si and bare Si)", "note": "No saddle was found. Its own record lists a doubt.", "r²SCAN+rVV10": 0.0}]}, {"quantity": "the reaction energy, in eV", "methods_and_checks": [{"for": ["at an atom of a step's edge and a top atom bonded to it (bare Si and bare C)"], "about": "Plane-wave PAW DFT on slabs in the DFT code, with no zero-point terms. A learned potential proposed the structures, r²SCAN+rVV10 converged them, and any other method is a single point on those. This sort of step missed our check against measurements. Against the measured activation energy of acetylene's sticking on Si(001), with zero-point terms added and the lowest of our mechanisms, r²SCAN+rVV10 was 0.50 eV too low (311% of its size). On the same structures the error was 0.48 eV (302%) in HSE06-D3(BJ), 0.41 eV (255%) in rev-vdW-DF2, 0.01 eV (6%) in RPBE. An apparent activation energy of sticking is only a rough measure of the saddle's energy from the gas. RPBE has no dispersion term, so can put a state that dispersion binds, as it does a large adsorbed molecule, far too high. The methods' agreement is therefore also counted without it. A value “on a cluster” is a hybrid's on the slab, corrected to the named method on a cluster that is cut from it, and so isn't independent of that hybrid's."}, {"for": ["at an atom of a step's edge and the lower terrace's nearest (bare Si and bare C)", "at two neighbouring atoms of a step's edge (bare Si and bare Si)"], "about": "Plane-wave PAW DFT on slabs in the DFT code, with no zero-point terms. A learned potential proposed the structures, r²SCAN+rVV10 converged them, and any other method is a single point on those. This sort of step missed our check against measurements. Against the measured activation energy of acetylene's sticking on Si(001), with zero-point terms added and the lowest of our mechanisms, r²SCAN+rVV10 was 0.50 eV too low (311% of its size). On the same structures the error was 0.48 eV (302%) in HSE06-D3(BJ), 0.41 eV (255%) in rev-vdW-DF2, 0.01 eV (6%) in RPBE. An apparent activation energy of sticking is only a rough measure of the saddle's energy from the gas. RPBE has no dispersion term, so can put a state that dispersion binds, as it does a large adsorbed molecule, far too high. The methods' agreement is therefore also counted without it."}], "members": [{"member": "at an atom of a step's edge and a top atom bonded to it (bare Si and bare C)", "r²SCAN+rVV10": -2.56, "HSE06-D3(BJ)": -2.73, "rev-vdW-DF2": -2.21, "RPBE": -1.56, "ωB97M-V on a cluster": -2.37}, {"member": "at an atom of a step's edge and the lower terrace's nearest (bare Si and bare C)", "note": "Its own record lists a doubt. Its barrier counts from a state that already has one of the new bonds, so its saddle is only the later part's.", "r²SCAN+rVV10": -4.09, "HSE06-D3(BJ)": -4.58, "rev-vdW-DF2": -3.87, "RPBE": -2.87}, {"member": "at two neighbouring atoms of a step's edge (bare Si and bare Si)", "note": "Its own record lists a doubt. The program warned of one of its states in RPBE.", "r²SCAN+rVV10": -3.41, "HSE06-D3(BJ)": -3.78, "rev-vdW-DF2": -3.25, "RPBE": -2.51, "ωB97M-V": -3.53}], "agreement": {"margin": 0.03, "all methods but RPBE and ωB97M-V on a cluster": {"on_each_member's_sign": {"agree": 3, "disagree": 0}, "on_each_pair's_order": {"agree": 3, "disagree": 0}}, "all methods": {"on_each_member's_sign": {"agree": 3, "disagree": 0}, "on_each_pair's_order": {"agree": 3, "disagree": 0}}, "HSE06-D3(BJ) against r²SCAN+rVV10": {"on_each_member's_sign": {"agree": 3, "disagree": 0}, "on_each_pair's_order": {"agree": 3, "disagree": 0}, "mean_difference": -0.343, "mean_absolute_difference_as_percent_of_the_mean_size": 10.2, "mean_absolute_difference_in_changes_between_members_as_percent_of_their_mean_size": 20.9}, "rev-vdW-DF2 against r²SCAN+rVV10": {"on_each_member's_sign": {"agree": 3, "disagree": 0}, "on_each_pair's_order": {"agree": 3, "disagree": 0}, "mean_difference": 0.243, "mean_absolute_difference_as_percent_of_the_mean_size": 7.3, "mean_absolute_difference_in_changes_between_members_as_percent_of_their_mean_size": 12.4}, "RPBE against r²SCAN+rVV10": {"on_each_member's_sign": {"agree": 3, "disagree": 0}, "on_each_pair's_order": {"agree": 3, "disagree": 0}, "mean_difference": 1.04, "mean_absolute_difference_as_percent_of_the_mean_size": 31.0, "mean_absolute_difference_in_changes_between_members_as_percent_of_their_mean_size": 20.9}}}]}